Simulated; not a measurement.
{"fragment": "CH3C(CH2)NCH", "formula": "C4H6N", "face": "CoSi₂(111)", "about": "Part of a network of reactions for the thermal atomic layer deposition of CoSi2 on itself. The slab was cut from the crystal at rev-vdW-DF2's lattice (a = 5.349 Å), and is 10.7 Å thick, with its lowest 50% of atoms held and Si outermost. In rev-vdW-DF2 it had the lowest surface energy of 18 endings of 9 low-index faces that aren't polar, each in its smallest cell, at chemical potentials midway between those of the film's equilibria with its two neighbouring solids. In rev-vdW-DF2's tests of this slab with Cl, CO and an adatom, a finer k-mesh than the energies' moved an energy of adsorption by up to 0.02 eV (1.6%), a wider cell (where the site was the same) by 0.01 eV (1.2%), and more held layers by 0.09 eV (7.5%), where the percentages are of those energies' mean size.", "method": "Plane-wave PAW DFT. rev-vdW-DF2 made the structures and vibrations, from starts that learned potentials proposed, and r²SCAN+rVV10, optB88-vdW and RPBE are single points on those structures. optB88-vdW is close kin to rev-vdW-DF2, so their agreement shows little, and RPBE has no dispersion, so it binds large fragments too weakly. A star marks what is adsorbed. Each fragment is alone in its cell on a clean face, where a film that grows is crowded and rough. Energies are electronic, with no zero-point energy unless they say so. The slab is Co36Si72, with its lowest 54 atoms held, in a cell of 1.12 nm² by 30 Å, with a dipole correction. Its k-mesh is 2×2 shifted for structures and 3×3 shifted for energies, which are extrapolated from a Gaussian smearing of 0.2 eV. Each energy had a search for lower electronic states. rev-vdW-DF2's also tested for a magnet, and the other methods have spin only where it found one. Free molecules and solids were relaxed in rev-vdW-DF2 too, in cells and meshes of their own, and each method has one cutoff for them and the slab. Atoms count as bonded within 1.22 times the sum of their covalent radii plus 0.1 Å, and hollows of different stacking aren't told apart. Wavenumbers are with the slab held still, so by the reduced mass the stretch of a bond to one of its atoms is too low, by up to about half where that atom is much the lighter.", "search": "The learned potential PET-MAD relaxed 112 starts, which were made by docking it at random sites. It then tried 96 changes to the lowest. Another learned potential relaxed 144 more starts. DFT relaxed 5 of the proposed structures.", "known_errors": ["Against 9 binding energies of H, O and small molecules on Ru, Rh and Ir, derived from measurements, the mean absolute error was 0.33 eV (29% of the mean size) in rev-vdW-DF2, 0.49 (43%) in r²SCAN+rVV10, 0.33 (29%) in optB88-vdW and 0.29 (25%) in RPBE. In rev-vdW-DF2, all of them were too strong. RPBE's error is mostly that of NH₃ and two alkanes, which it binds too weakly or not at all. In rev-vdW-DF2, 7 differences between them of over 0.2 eV (0.61 on average) were 25% off, and 100% had the right sign. So rev-vdW-DF2 missed our pass mark (0.2 eV and 25%, with differences under 50% off and 85% right in sign). Trends between faces are barely tested. No measured case had a halogen, a precursor or a large ligand, or was on Mo or a compound.", "A random 75 early fragments were searched again, about three times as hard and from another seed. In rev-vdW-DF2 that found a state over 0.1 eV lower (3% of a mean formation energy) in 6 of them, by at most 0.8 eV. The larger ones among them had had about 50 to 65 starts on PET-MAD, where later ones have 112."], "first_starts_that_became_something_else_on_PET-MAD": {"cyclo[C(CH3)CH2CHN]*": 1}, "formation_energy_eV": {"reaction": "4 CH4(g) + NH3(g) → CH3C(CH2)NCH* + 6.5 H2(g)", "rev-vdW-DF2": 4.22, "r²SCAN+rVV10": 4.6, "optB88-vdW": 4.17, "RPBE": 5.7, "range": "1.53 eV, 33% of their mean size (0.43 eV without RPBE)", "signs": "agree"}, "in_rev-vdW-DF2": {"bonded": "C to 1 Co and 1 Si; C to 1 Si", "bonds_to_the_slab_Å": {"C1–Si(s)": [1.91], "C1–Co(s)": [2.2], "C5–Si(s)": [1.93]}, "own_bonds_Å": {"C1–N3": 1.35, "N3–C4": 1.28, "C4–C5": 1.5, "C4–C8": 1.5}, "bader_charge_e": -1.12, "bader_charges_e": {"C1": -0.21, "N3": -1.23, "C4": 0.68, "C5": -0.59, "C8": 0.02}, "work_function_eV": {"clean": 5.15, "with_it": 4.51}, "d_band_centre_of_the_bonded_atoms_when_clean_eV": -1.26, "largest_move_of_a_slab_atom_Å": 0.09, "poses_and_their_eV_above_it_on_the_structures_mesh": [["C to 1 Co and 1 Si; C to 1 Si", 0.0], ["C to 1 Co; N to 1 Si", 0.01], ["C to 1 Co; N to 1 Si", 0.04], ["C to 1 Co and 1 Si; N to 1 Si; C to 1 Co", 0.27]], "structure_Å": "C1 0.00 0.00 1.38; H2 -0.51 0.88 1.79; N3 0.54 -0.80 2.32; C4 1.72 -1.22 2.57; C5 2.93 -0.59 1.94; H6 2.94 0.50 2.12; H7 3.86 -1.03 2.31; C8 1.93 -2.36 3.52; H9 2.52 -3.14 3.02; H10 0.97 -2.77 3.85; H11 2.52 -2.03 4.39; Co(s) 0.91 0.34 -0.60; Si(s) -1.05 -0.80 -0.01; Si(s) 2.83 -0.77 0.02"}, "run_times": ["a search for a fragment's poses with the learned potential PET-MAD (119 atoms): 821 s on 16 vCPUs (AMD EPYC).", "relaxations with a learned potential, and not DFT (119 atoms): 25 s on one shared H100.", "rev-vdW-DF2 relaxation of a slab, 6 runs (108 to 119 atoms): 32 to 249 s each on 16 vCPUs (AMD EPYC, Intel Xeon).", "rev-vdW-DF2 single point on a slab, with a search for lower electronic states, 4 runs (108 to 119 atoms): 27 to 418 s each on 16 vCPUs (AMD EPYC).", "r²SCAN+rVV10 single point on a slab, with a search for lower electronic states, 2 runs (108 to 119 atoms): 159 to 367 s each on 16 vCPUs (AMD EPYC, Intel Xeon).", "optB88-vdW single point on a slab, with a search for lower electronic states, 2 runs (108 to 119 atoms): 43 to 50 s each on 16 vCPUs (AMD EPYC).", "RPBE single point on a slab, with a search for lower electronic states, 2 runs (108 to 119 atoms): 38 to 41 s each on 16 vCPUs (AMD EPYC).", "rev-vdW-DF2 force constants of an adsorbate by finite differences in the DFT code, 2 runs (119 atoms): 673 to 866 s each on 16 vCPUs (AMD EPYC)."]}